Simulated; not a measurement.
{"formula": "C24H24Cl6Cu2N4O8", "space_group": "P-1", "property": "relaxed structure and formation energy", "method": {"name": "r²SCAN+rVV10", "program": "dft", "known_error": "On molecular and organic crystals with hydrogen in our tests, none with a Hubbard U, it put 14 formation energies 0.1 eV per atom below their measured enthalpies, and made volumes 5% too small, on average. Its competing phases and elements may have used one too. Put on one zero, their energies agreed within 0.13 meV per atom in nine of ten, but about one magnetic run in fifty ended in another state."}, "notes": ["The hull is built from a list of measured and predicted phases of these elements, in the same method. Most of those were relaxed by a learned potential and then loosely by DFT, which in a few left the potential's cell as it was.", "In our tests the cohesive energies of 22 transition metals missed by 0.4 eV per atom on average, and a compound carries its elements' errors in proportion.", "The formation energy leaves out zero-point energy, which matters with so much hydrogen.", "An organic compound can lie far above the hull and still keep, since its bonds change only over high barriers.", "The groups are judged by their atoms' distances, and leave out bonds to metals.", "A label such as N1 counts that element's sites, in the structure's order.", "The formation energy is relative to N₂ molecules, H₂ molecules, fcc Cu, graphite, O₂ molecules and Cl₂ molecules.", "Our list of phases has no other structure of this formula, so none was compared.", "r²SCAN binds monovalent Cu in oxides too weakly against divalent Cu and the metal, by about 0.1 eV for each Cu atom in our test against measurement. So it makes Cu₂O unstable against CuO and Cu, though the real one is stable. r²SCAN binds monovalent Cu in halides too weakly against divalent Cu and the metal, by 0.3 to 0.5 eV for each Cu atom in our tests against measurement. So it makes the real CuCl, CuBr and CuI unstable, and halides with less Cu too stable.", "Without a U, the gap in r²SCAN+rVV10 of a compound with moments on an open d shell can be several times too narrow.", "r²SCAN+rVV10 can choose the wrong magnetic order, or give one to a crystal that really has none."], "structure": {"cell": {"a": 7.467, "b": 7.776, "c": 13.638, "alpha": 103.65, "beta": 103.55, "gamma": 89.07}, "sites": [["N", "2i", 0.1182, 0.2871, 0.2108], ["N", "2i", 0.1284, 0.2898, 0.3098], ["H", "2i", -0.0033, 0.7503, 0.5793], ["H", "2i", 0.0358, 0.7703, 0.9383], ["H", "2i", 0.0829, 0.3823, 0.6714], ["H", "2i", 0.0987, 0.9294, 0.437], ["H", "2i", 0.1853, 0.053, 0.025], ["H", "2i", 0.211, 1.0183, 0.5705], ["H", "2i", 0.2716, 0.2576, 0.7163], ["H", "2i", 0.2666, 0.4808, 0.7809], ["H", "2i", 0.2939, 0.8775, 0.7077], ["H", "2i", 0.2619, 0.575, 0.2238], ["H", "2i", 0.317, 0.0437, 0.4727], ["H", "2i", 0.4499, 0.1894, 0.1647], ["Cu", "2i", 0.3748, 0.4165, 0.4234], ["C", "2i", 0.0164, 0.7648, 0.6622], ["C", "2i", 0.0342, 0.778, 0.8597], ["C", "2i", 0.1788, 0.8344, 0.7332], ["C", "2i", 0.1886, 0.8469, 0.8375], ["C", "2i", 0.231, 0.3886, 0.705], ["C", "2i", 0.2302, 0.9535, 0.4938], ["C", "2i", 0.2519, 0.6753, 0.1793], ["C", "2i", 0.3235, 0.0287, 0.0144], ["C", "2i", 0.3271, 0.7839, 0.4968], ["C", "2i", 0.3351, 0.4364, 0.6325], ["C", "2i", 0.3487, 0.9244, 0.9203], ["C", "2i", 0.4727, 0.1044, 0.0936], ["O", "2i", 0.2585, 0.6467, 0.4288], ["O", "2i", 0.2656, 0.3806, 0.5364], ["O", "2i", 0.473, 0.7912, 0.5678], ["O", "2i", 0.4853, 0.5264, 0.6719], ["Cl", "2i", 0.0146, 0.7021, 0.1263], ["Cl", "2i", 0.3666, 0.5982, 0.078], ["Cl", "2i", 0.3555, 0.8763, 0.2628]], "relaxed_in": "r²SCAN+rVV10", "before_relaxation": {"source": "a measured one from the Crystallography Open Database", "space_group": "P-1", "cell": {"a": 7.635, "b": 8.02, "c": 13.931, "alpha": 104.6, "beta": 103.99, "gamma": 90.12}, "sites": [["N", "2i", 0.1189, 0.2746, 0.2071], ["N", "2i", 0.1314, 0.2811, 0.3051], ["H", "2i", 0.0008, 0.7618, 0.6], ["H", "2i", 0.0397, 0.7914, 0.9289], ["H", "2i", 0.1028, 0.3924, 0.6658], ["H", "2i", 0.1148, 0.9022, 0.4506], ["H", "2i", 0.2177, 0.0673, 0.0214], ["H", "2i", 0.2321, 0.9944, 0.5606], ["H", "2i", 0.2561, 0.2756, 0.7019], ["H", "2i", 0.2644, 0.4709, 0.7609], ["H", "2i", 0.2658, 0.8781, 0.7164], ["H", "2i", 0.2715, 0.5881, 0.2207], ["H", "2i", 0.2984, 0.0038, 0.4639], ["H", "2i", 0.4673, 0.1853, 0.1506], ["Cu", "2i", 0.3751, 0.4114, 0.4203], ["C", "2i", 0.0099, 0.772, 0.669], ["C", "2i", 0.0328, 0.7895, 0.861], ["C", "2i", 0.17, 0.8414, 0.7382], ["C", "2i", 0.185, 0.8554, 0.8395], ["C", "2i", 0.23, 0.3895, 0.6948], ["C", "2i", 0.2359, 0.9324, 0.4925], ["C", "2i", 0.2578, 0.6717, 0.1792], ["C", "2i", 0.3322, 0.04, 0.0126], ["C", "2i", 0.3332, 0.7716, 0.4966], ["C", "2i", 0.3343, 0.436, 0.6257], ["C", "2i", 0.3471, 0.9293, 0.9217], ["C", "2i", 0.4811, 0.1108, 0.0903], ["O", "2i", 0.2681, 0.6361, 0.4288], ["O", "2i", 0.2702, 0.378, 0.5311], ["O", "2i", 0.4749, 0.7837, 0.567], ["O", "2i", 0.4794, 0.5281, 0.6664], ["Cl", "2i", 0.0274, 0.6928, 0.1324], ["Cl", "2i", 0.3572, 0.5958, 0.0777], ["Cl", "2i", 0.3645, 0.8714, 0.2568]]}}, "values": {"formation_energy_eV_per_atom": -0.296, "energy_above_hull_meV_per_atom": 301, "cohesive_energy_eV_per_atom": 4.7, "band_gap_eV": 1.43, "gap_is_direct": true, "least_direct_gap_eV": 1.43, "density_g_per_cm3": 1.86, "volume_Å3_per_atom": 10.99, "magnetic_order": "antiferromagnetic", "kind_of_order_is_decided_in_this_method": true, "net_moment_μB_per_formula_unit": 0.0, "covalent_groups_of_non_metals_per_formula_unit": {"C14H10N4": 1, "C2H3O2": 4, "CHCl3": 2}, "dimensions_of_bonding": 1, "is_polar": false, "nearest_neighbours_Å": {"H–C": 1.08, "C–O": 1.26, "N–C": 1.32, "N–N": 1.33, "C–C": 1.38, "C–Cl": 1.77, "Cu–O": 1.97}, "neighbours": {"N1": "1 C at 1.32 Å and 1 N at 1.33 Å (C–N–N 119°)", "N2": "1 N at 1.33 Å, 1 C at 1.33 Å (N–N–C 120°) and 1 Cu at 2.18 Å", "H1, H2, H3, H4, H5, H6, H7, H8, H9, H10, H11 and H12": "1 C at 1.08 to 1.09 Å", "Cu": "4 O (3 at 1.97 and 1 at 1.98 Å), 1 N at 2.18 Å and 1 Cu at 2.55 Å [CuO₄N square pyramid]", "C1 and C2": "1 H at 1.08 to 1.09 Å, 1 N at 1.32 to 1.33 Å and 1 C at 1.39 to 1.40 Å (N–C–C 123 to 124°)", "C3, C8 and C12": "1 H at 1.08 to 1.09 Å and 2 C at 1.38 to 1.40 Å (C–C–C 118 to 121°)", "C4 and C11": "3 C at 1.39 to 1.46 Å", "C5 and C6": "3 H at 1.09 Å and 1 C at 1.50 Å", "C7": "1 H at 1.09 Å and 3 Cl (2 at 1.77 and 1 at 1.78 Å)", "C9 and C10": "2 O at 1.26 to 1.27 Å (125° apart) and 1 C at 1.50 Å", "O1, O2, O3 and O4": "1 C at 1.26 to 1.27 Å and 1 Cu at 1.97 to 1.98 Å (C–O–Cu 118 to 126°)", "Cl1, Cl2 and Cl3": "1 C at 1.77 to 1.78 Å"}, "lowest_mixture_of_other_formulas": [{"formula": "NH4Cl", "space_group": "P-43m", "share_of_atoms": 0.353, "formation_energy_eV_per_atom": -0.706, "structure_is_from": "the Materials Project"}, {"formula": "C", "share_of_atoms": 0.324}, {"formula": "H2O", "space_group": "R-3", "share_of_atoms": 0.176, "formation_energy_eV_per_atom": -1.067, "structure_is_from": "the Materials Project"}, {"formula": "CO2", "space_group": "Pa-3", "share_of_atoms": 0.088, "formation_energy_eV_per_atom": -1.384, "structure_is_from": "the Materials Project"}, {"formula": "Cu3Cl4", "space_group": "I-42m", "share_of_atoms": 0.051, "formation_energy_eV_per_atom": -0.725, "structure_is_from": "OQMD"}, {"formula": "Cu", "share_of_atoms": 0.007}], "energy_above_that_mixture_meV_per_atom": 301}, "measured": ["Measured at an unlisted temperature: a = 7.635 Å, b = 8.020 Å, c = 13.931 Å, α = 104.60°, β = 103.99° and γ = 90.12° (Degtyarenko et al., Acta Crystallographica C, 2008; COD 2016681). The relaxed volume is 6.5% smaller. In the measured cell, the relaxed fractional coordinates put every atom but H within 0.18 Å of its measured place, and every H within 0.33 Å. A measured place of H is often rough, above all where it was found with X-rays, which hardly see H and put it too near the atom that it is bonded to."], "notes_on_the_results": {"notes": ["DFT reaches this structure both by itself and after a learned potential has taken the relaxation's first steps. No distortion of lower symmetry was looked for, except any that an order of spins or orbitals brings, so the crystal may be unstable against one.", "Its volume ends 6% smaller than in the measured structure from which it began. The calculation leaves out thermal and zero-point expansion.", "The strongest bonds, judged by their lengths, form chains and separate CHCl₃ groups, and the shortest contact between those is H–H at 2.20 Å. That joins two of one kind of part, and not parts of different kinds. Between atoms other than H it is O–Cl at 3.09 Å.", "The band gap is direct, at the zone-boundary point k = (0.5, −0.5, 0). Here k is in the reciprocal axes of the conventional cell."]}, "run_times": {"relaxation_and_ground_state": ["The learned potential PET-MAD, first guess at the structure, which DFT may not use (68 atoms): 26 s on 4 vCPUs (Intel Xeon).", "r²SCAN+rVV10 single point, 27 runs: from 20 s (68 atoms, 32 k-points, light settings) to 1.8 min (68 atoms, 96 k-points, spin-polarised) on 16 vCPUs (AMD EPYC), summing to 22 min.", "r²SCAN+rVV10 relaxation, 6 runs (68 atoms, spin-polarised): from 30 s (18 k-points, 2 steps) to 2.8 min (72 k-points, 2 steps) on 16 vCPUs (AMD EPYC), summing to 10 min.", "r²SCAN+rVV10 single point with band energies, 2 runs (68 atoms, 72 k-points, spin-polarised): 2.6 min (bands at 7 k-points) and 5.3 min (bands at 96 k-points) on 16 vCPUs (AMD EPYC).", "Together these used 11 vCPU-hours."]}}